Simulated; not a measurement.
{"material": "amorphous SiO₂/largely crystalline HfO₂ with an oxide layer of 75% Nb and 25% Sc", "family": "dipole layers between amorphous silica and largely crystalline hafnia", "design": {"dopant": "Sc", "codopant": "Nb", "share": 75}, "added_cations_1e14_per_cm2": {"Nb": 5.44, "Sc": 1.81}, "method": "Learned potentials made this structure. NEP89 quenched the two films, and PET-MAD relaxed them, and then, with every mass set to 25 u, melted the middle of the stack at 5000 K, held it at 3200 K for 4.5 ps, cooled it to 1400 K in 9 ps and then to 100 K, and relaxed it. r²SCAN at 500 eV (PAW, Γ point, dipole correction) then relaxed it for up to 12 steps, towards 0.12 eV/Å. Atoms tagged 0 stayed where the potentials put them, and those tagged 2 moved as one body. The undoped stacks' and crystalline oxides' values were calculated beforehand in the DFT code, with the same PAW files. A threshold shift is the vacuum step of a blank, which is the same stack with a layer of HfO₂, less this stack's.", "check_against_measurements": "This method missed its check: for six elements, differences between mean shifts were 0.32 V off, where 0.25 was allowed and predicting no change gives 0.44. That supports a large change's direction, and not its size. The other quantities are unchecked. No measured shift was compared for Nb. Measured with Sc alone, in other stacks: −0.05 V for a whole film of its oxide, with fixed charge taken out (Adachi et al., ECS Transactions 11(4), 157, 2007).", "limits": "There is no silicon channel, gate metal or fixed charge, and the layer was put at the interface by hand. The potentials have no explicit long-range electrostatics. PET-MAD's energies favour large dipoles more than r²SCAN's do, so it probably exaggerates differences between layers. The slab's free faces can set its gap. The melt's height is fixed by an assumed volume for each oxide, which the added thickness mostly repeats.", "note": "This is one small glass. Its step scatters from glass to glass by 0.6 to 1.2 V, depending on the layer, so only the mean of many is a prediction. A state's shares are as the DFT code divides it among the atoms, and another division would give other shares.", "zero_of_the_shifts": "The blank only adds HfO₂ to HfO₂, which should shift nothing, yet its vacuum step lies 0.26 ± 0.05 V from that of the stack with no layer, for an unknown cause. So the zero of these shifts is unsure by about that much, and those from the blank were mostly more negative than the measured ones. This layer's mean shift is negative from the blank and positive from the stack with no layer, so the calculation doesn't show which way it moves a threshold.", "threshold_shift_of_all_cells_V": {"mean": -0.205, "standard_error": 0.066, "cells": 126, "mean_from_the_stack_with_no_layer": 0.056}, "r2SCAN": {"vacuum_step_hafnia_less_silica_eV": -1.075, "slab_gap_eV": 3.165, "highest_filled_state_shares": {"O": 0.95, "Si": 0.0, "Hf": 0.05, "Nb": 0.0, "Sc": 0.0}, "lowest_empty_state_shares": {"O": 0.32, "Si": 0.0, "Hf": 0.04, "Nb": 0.63, "Sc": 0.01}, "threshold_shift_V": -0.484, "largest_force_left_eV_per_angstrom": 0.084, "dopants": {"Nb": {"effective_coordination_number": 4.35, "oxygen_bond_angstrom": 1.881, "share_of_its_oxygens_on_Si": 0.04, "share_of_its_oxygens_on_Hf": 0.62}, "Sc": {"effective_coordination_number": 5.48, "oxygen_bond_angstrom": 2.096, "share_of_its_oxygens_on_Si": 0.17, "share_of_its_oxygens_on_Hf": 0.5}}, "Si_O_Si_bridges": 46, "oxygens_on_one_Si": 4, "O_O_bonds": 0}, "structure_from_the_learned_potentials": {"cell_angstrom": [10.5, 10.5, 30.0], "elements": "O O Si O O O O Si Si O O Si O O O Si O O Si Si Si O O Si O O O Si O O Si Si O O O O O Si Si O O O Si Si O O Si O O Si O O O O O O O O O Si O Si Si O O O O Si Si O O Si O Hf O Hf O Hf Hf O O Hf Hf O O O O Hf O O O O O O O Hf O Hf O Hf O Hf O O Hf O O Hf O O O Hf O Hf O O O O O Hf O O O Hf O O O O Hf Hf O Hf Hf Hf O O O Hf O O O O O Hf Nb O O O O Nb O O Sc Nb O Nb O O O O O O O Sc Nb O O O Nb O", "tags": "01110100010100111001001000001100110001001010111011101010000110101111011111221112112122221122211211111212211122222222111112111212122112122221122211111111111111111111111111", "positions_angstrom": [[2.293, 9.936, 7.449], [7.727, 0.434, 10.267], [5.567, 7.594, 12.28], [3.308, 5.061, 11.202], [10.026, 10.475, 7.654], [6.985, 7.01, 12.882], [7.614, 9.796, 6.346], [3.198, 8.731, 6.855], [0.568, 2.601, 8.922], [6.284, 0.558, 14.561], [9.346, 1.275, 5.557], [5.162, 10.238, 13.674], [1.461, 1.271, 8.93], [9.196, 4.045, 5.689], [6.252, 3.537, 13.316], [6.518, 6.04, 10.031], [5.67, 9.19, 12.504], [6.15, 9.936, 8.501], [1.002, 10.329, 8.349], [7.22, 3.811, 12.071], [3.392, 6.002, 7.731], [3.493, 7.612, 8.008], [8.421, 4.854, 12.467], [0.441, 7.893, 6.054], [5.853, 1.203, 6.539], [0.282, 7.858, 7.696], [1.754, 5.787, 7.798], [6.083, 5.442, 6.996], [8.011, 6.565, 10.468], [4.89, 0.331, 10.543], [0.398, 6.431, 8.506], [9.341, 2.633, 6.478], [6.441, 4.556, 10.776], [3.678, 2.608, 10.679], [2.081, 8.043, 5.783], [0.166, 2.857, 7.38], [4.703, 9.292, 6.373], [3.114, 3.994, 10.012], [6.062, 10.117, 6.885], [10.09, 9.16, 5.473], [4.283, 0.926, 12.929], [6.029, 2.026, 9.0], [3.117, 5.752, 12.642], [9.2, 10.286, 6.249], [0.81, 9.506, 9.707], [1.542, 3.731, 9.593], [0.912, 10.148, 11.192], [9.614, 5.577, 7.911], [10.066, 0.525, 11.543], [3.758, 1.128, 11.385], [9.707, 2.376, 9.774], [6.267, 6.156, 8.44], [4.248, 6.88, 12.917], [4.55, 5.86, 6.53], [2.264, 0.498, 11.419], [10.116, 6.56, 5.543], [7.469, 5.895, 6.223], [5.995, 3.833, 7.0], [8.076, 2.392, 7.458], [6.217, 0.55, 9.658], [4.415, 9.163, 14.64], [9.087, 5.544, 6.334], [8.893, 1.435, 10.828], [3.85, 4.76, 8.701], [1.019, 8.761, 12.008], [1.611, 6.336, 12.568], [5.514, 7.128, 10.717], [0.589, 7.235, 11.709], [6.465, 2.39, 7.482], [8.02, 2.44, 11.732], [0.485, 6.689, 10.131], [8.266, 6.402, 12.073], [6.28, 4.587, 20.905], [1.229, 0.603, 20.423], [4.607, 0.51, 22.517], [8.099, 1.772, 24.096], [4.541, 2.149, 18.404], [1.299, 5.939, 20.48], [6.358, 3.056, 18.562], [6.345, 2.923, 24.525], [2.986, 7.087, 20.582], [6.589, 8.373, 19.193], [9.845, 4.358, 22.994], [7.99, 9.81, 18.421], [4.606, 5.76, 22.512], [9.852, 0.482, 24.47], [1.096, 0.516, 22.513], [4.601, 7.02, 24.093], [10.33, 2.033, 19.857], [9.87, 3.363, 17.212], [9.855, 8.173, 24.523], [8.102, 8.488, 22.71], [4.604, 8.487, 22.705], [5.883, 9.719, 20.504], [1.048, 9.987, 18.646], [4.6, 1.772, 24.096], [6.264, 1.929, 20.155], [4.702, 5.957, 20.372], [8.575, 2.47, 14.779], [4.533, 8.28, 16.391], [3.611, 10.392, 18.683], [1.097, 1.773, 24.095], [0.487, 8.29, 14.788], [1.096, 3.24, 22.704], [1.098, 7.023, 24.09], [10.09, 9.859, 20.848], [7.074, 1.733, 17.116], [7.204, 10.3, 16.544], [6.356, 0.482, 24.468], [4.599, 3.234, 22.701], [2.848, 5.73, 24.455], [9.852, 9.61, 22.997], [8.095, 5.766, 22.513], [2.848, 4.353, 22.991], [8.097, 3.239, 22.706], [1.091, 5.763, 22.51], [4.745, 4.584, 18.853], [2.913, 4.609, 20.787], [6.295, 7.101, 20.777], [9.748, 8.955, 19.106], [0.817, 7.517, 19.381], [2.849, 8.17, 24.521], [2.769, 1.974, 20.303], [4.665, 0.808, 20.322], [8.538, 7.581, 19.835], [6.35, 5.73, 24.469], [8.325, 6.226, 15.549], [6.349, 8.172, 24.527], [2.72, 8.545, 19.166], [6.355, 9.606, 22.999], [8.107, 0.515, 22.515], [3.029, 3.513, 18.896], [7.863, 5.736, 20.413], [6.348, 4.357, 22.996], [4.303, 2.388, 15.651], [9.847, 2.924, 24.523], [2.849, 0.481, 24.464], [8.101, 7.02, 24.097], [2.848, 2.922, 24.521], [2.486, 0.159, 15.822], [9.87, 4.927, 20.732], [1.101, 8.49, 22.699], [9.846, 5.732, 24.465], [2.852, 9.606, 22.996], [10.08, 2.226, 15.721], [2.856, 4.639, 16.854], [6.954, 6.166, 18.447], [2.758, 9.794, 20.89], [4.635, 7.726, 18.724], [3.586, 0.954, 17.028], [2.193, 2.242, 17.45], [10.117, 0.485, 16.243], [6.494, 2.586, 15.016], [2.856, 3.621, 15.41], [3.17, 4.695, 13.891], [6.734, 5.984, 16.595], [9.631, 7.154, 12.474], [5.1, 6.433, 15.842], [6.604, 8.224, 16.945], [1.156, 4.566, 18.936], [5.22, 10.262, 16.852], [8.234, 9.322, 15.017], [2.629, 8.234, 17.103], [1.086, 9.396, 16.396], [9.3, 7.895, 15.338], [6.526, 4.14, 16.541], [8.15, 4.013, 19.14], [1.156, 2.892, 14.873], [9.992, 3.599, 19.074], [9.844, 8.26, 17.083]]}, "structure_after_r2SCAN": {"cell_angstrom": [10.5, 10.5, 30.0], "elements": "O O Si O O O O Si Si O O Si O O O Si O O Si Si Si O O Si O O O Si O O Si Si O O O O O Si Si O O O Si Si O O Si O O Si O O O O O O O O O Si O Si Si O O O O Si Si O O Si O Hf O Hf O Hf Hf O O Hf Hf O O O O Hf O O O O O O O Hf O Hf O Hf O Hf O O Hf O O Hf O O O Hf O Hf O O O O O Hf O O O Hf O O O O Hf Hf O Hf Hf Hf O O O Hf O O O O O Hf Nb O O O O Nb O O Sc Nb O Nb O O O O O O O Sc Nb O O O Nb O", "tags": "01110100010100111001001000001100110001001010111011101010000110101111011111221112112122221122211211111212211122222222111112111212122112122221122211111111111111111111111111", "positions_angstrom": [[2.293, 9.936, 7.449], [7.681, 0.444, 10.295], [5.531, 7.665, 12.24], [3.276, 5.109, 11.168], [10.026, 10.475, 7.654], [6.955, 7.098, 12.849], [7.614, 9.796, 6.346], [3.198, 8.731, 6.855], [0.568, 2.601, 8.922], [6.122, 0.682, 14.515], [9.346, 1.275, 5.557], [5.046, 10.328, 13.615], [1.461, 1.271, 8.93], [9.196, 4.045, 5.689], [6.115, 3.601, 13.192], [6.507, 6.087, 10.021], [5.614, 9.26, 12.495], [6.15, 9.936, 8.501], [1.002, 10.329, 8.349], [7.167, 3.85, 12.02], [3.392, 6.002, 7.731], [3.493, 7.612, 8.008], [8.342, 4.901, 12.464], [0.441, 7.893, 6.054], [5.853, 1.203, 6.539], [0.282, 7.858, 7.696], [1.754, 5.787, 7.798], [6.083, 5.442, 6.996], [7.995, 6.614, 10.454], [4.816, 0.334, 10.484], [0.398, 6.431, 8.506], [9.341, 2.633, 6.478], [6.423, 4.594, 10.714], [3.646, 2.637, 10.631], [2.081, 8.043, 5.783], [0.166, 2.857, 7.38], [4.703, 9.292, 6.373], [3.084, 4.025, 9.997], [6.062, 10.117, 6.885], [10.09, 9.16, 5.473], [4.213, 1.015, 12.851], [6.029, 2.026, 9.0], [3.089, 5.806, 12.603], [9.2, 10.286, 6.249], [0.783, 9.51, 9.699], [1.514, 3.752, 9.586], [0.863, 10.164, 11.18], [9.614, 5.577, 7.911], [10.015, 0.529, 11.541], [3.694, 1.161, 11.316], [9.7, 2.367, 9.766], [6.267, 6.156, 8.44], [4.211, 6.945, 12.858], [4.55, 5.86, 6.53], [2.205, 0.53, 11.386], [10.116, 6.56, 5.543], [7.469, 5.895, 6.223], [5.995, 3.833, 7.0], [8.076, 2.392, 7.458], [6.183, 0.55, 9.659], [4.216, 9.314, 14.561], [9.087, 5.544, 6.334], [8.857, 1.455, 10.821], [3.85, 4.76, 8.701], [0.987, 8.783, 11.993], [1.578, 6.374, 12.556], [5.505, 7.194, 10.679], [0.555, 7.26, 11.696], [6.465, 2.39, 7.482], [7.994, 2.493, 11.697], [0.465, 6.696, 10.126], [8.226, 6.446, 12.056], [5.988, 4.832, 20.766], [0.926, 0.831, 20.282], [4.311, 0.766, 22.372], [7.803, 2.028, 23.95], [4.258, 2.371, 18.268], [1.017, 6.158, 20.337], [6.08, 3.261, 18.437], [6.049, 3.179, 24.379], [2.706, 7.311, 20.445], [6.324, 8.61, 19.075], [9.549, 4.614, 22.848], [7.742, 10.02, 18.313], [4.311, 6.016, 22.366], [9.556, 0.738, 24.325], [0.8, 0.772, 22.367], [4.305, 7.276, 23.948], [10.039, 2.241, 19.698], [9.618, 3.59, 17.084], [9.559, 8.429, 24.378], [7.807, 8.744, 22.564], [4.308, 8.743, 22.559], [5.583, 9.964, 20.348], [0.776, 10.213, 18.511], [4.304, 2.028, 23.951], [5.957, 2.178, 20.054], [4.424, 6.195, 20.23], [8.348, 2.653, 14.684], [4.287, 8.436, 16.319], [3.336, 10.613, 18.545], [0.801, 2.029, 23.949], [0.285, 8.521, 14.676], [0.8, 3.496, 22.558], [0.802, 7.279, 23.944], [9.801, 10.08, 20.709], [6.811, 1.909, 17.016], [6.978, 10.473, 16.423], [6.06, 0.738, 24.322], [4.303, 3.49, 22.556], [2.553, 5.986, 24.31], [9.556, 9.866, 22.851], [7.799, 6.022, 22.367], [2.552, 4.609, 22.845], [7.801, 3.495, 22.56], [0.795, 6.019, 22.364], [4.46, 4.802, 18.722], [2.628, 4.84, 20.638], [6.02, 7.338, 20.641], [9.482, 9.159, 18.978], [0.549, 7.744, 19.254], [2.553, 8.426, 24.376], [2.457, 2.2, 20.114], [4.363, 1.054, 20.19], [8.262, 7.784, 19.682], [6.054, 5.986, 24.324], [8.13, 6.4, 15.479], [6.053, 8.428, 24.381], [2.44, 8.768, 19.044], [6.059, 9.862, 22.853], [7.811, 0.771, 22.369], [2.744, 3.751, 18.726], [7.582, 5.954, 20.274], [6.052, 4.613, 22.85], [4.112, 2.552, 15.548], [9.551, 3.18, 24.378], [2.553, 0.737, 24.318], [7.805, 7.276, 23.952], [2.552, 3.178, 24.376], [2.271, 0.372, 15.678], [9.594, 5.159, 20.589], [0.806, 8.746, 22.554], [9.55, 5.988, 24.32], [2.556, 9.862, 22.851], [9.868, 2.449, 15.597], [2.625, 4.883, 16.728], [6.665, 6.343, 18.332], [2.472, 10.035, 20.746], [4.368, 7.954, 18.59], [3.389, 1.131, 16.883], [1.973, 2.484, 17.2], [9.9, 0.711, 16.126], [6.264, 2.752, 14.948], [2.619, 3.759, 15.36], [3.125, 4.756, 13.842], [6.515, 6.176, 16.478], [9.6, 7.174, 12.46], [4.875, 6.62, 15.733], [6.377, 8.4, 16.837], [0.87, 4.792, 18.793], [4.999, 10.414, 16.789], [8.035, 9.481, 14.911], [2.366, 8.455, 16.991], [0.84, 9.631, 16.277], [9.106, 8.066, 15.207], [6.279, 4.332, 16.418], [7.863, 4.208, 19.031], [0.91, 3.136, 14.704], [9.704, 3.821, 18.94], [9.622, 8.471, 16.953]]}, "run_times": ["melt and quench of 2 cells with the learned potential PET-MAD, 64 runs (170 atoms): 2,147 to 6,907 s each on 4 vCPUs (AMD EPYC, Intel Xeon).", "r²SCAN relaxation, 126 runs (170 atoms): 148 to 974 s each on 16 vCPUs (AMD EPYC, Intel Xeon).", "HSE06 single point, 4 runs (170 atoms): 543 to 800 s each on 16 vCPUs (AMD EPYC, Intel Xeon)."]}